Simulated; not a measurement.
{"material": "amorphous SiO₂/largely crystalline HfO₂ with an oxide layer of 75% Th and 25% Mo", "family": "dipole layers between amorphous silica and largely crystalline hafnia", "design": {"dopant": "Mo", "codopant": "Th", "share": 75}, "added_cations_1e14_per_cm2": {"Mo": 1.81, "Th": 5.44}, "method": "Learned potentials made this structure. NEP89 quenched the two films, and PET-MAD relaxed them, and then, with every mass set to 25 u, melted the middle of the stack at 5000 K, held it at 3200 K for 4.5 ps, cooled it to 1400 K in 9 ps and then to 100 K, and relaxed it. r²SCAN at 500 eV (PAW, Γ point, dipole correction) then relaxed it for up to 12 steps, towards 0.12 eV/Å. Atoms tagged 0 stayed where the potentials put them, and those tagged 2 moved as one body. The undoped stacks' and crystalline oxides' values were calculated beforehand in the DFT code, with the same PAW files. A threshold shift is the vacuum step of a blank, which is the same stack with a layer of HfO₂, less this stack's.", "check_against_measurements": "This method missed its check: for six elements, differences between mean shifts were 0.32 V off, where 0.25 was allowed and predicting no change gives 0.44. That supports a large change's direction, and not its size. The other quantities are unchecked. No measured shift was compared for Mo. No measured shift was compared for Th.", "limits": "There is no silicon channel, gate metal or fixed charge, and the layer was put at the interface by hand. The potentials have no explicit long-range electrostatics. PET-MAD's energies favour large dipoles more than r²SCAN's do, so it probably exaggerates differences between layers. The slab's free faces can set its gap. The melt's height is fixed by an assumed volume for each oxide, which the added thickness mostly repeats.", "note": "This is one small glass. Its step scatters from glass to glass by 0.6 to 1.2 V, depending on the layer, so only the mean of many is a prediction. A state's shares are as the DFT code divides it among the atoms, and another division would give other shares.", "zero_of_the_shifts": "The blank only adds HfO₂ to HfO₂, which should shift nothing, yet its vacuum step lies 0.26 ± 0.05 V from that of the stack with no layer, for an unknown cause. So the zero of these shifts is unsure by about that much, and those from the blank were mostly more negative than the measured ones.", "threshold_shift_of_all_cells_V": {"mean": -0.302, "standard_error": 0.068, "cells": 125, "mean_from_the_stack_with_no_layer": -0.033}, "r2SCAN": {"vacuum_step_hafnia_less_silica_eV": -2.068, "slab_gap_eV": 2.173, "highest_filled_state_shares": {"Si": 0.01, "O": 0.95, "Hf": 0.01, "Th": 0.03, "Mo": 0.0}, "lowest_empty_state_shares": {"Si": 0.0, "O": 0.36, "Hf": 0.03, "Th": 0.02, "Mo": 0.58}, "threshold_shift_V": 1.107, "largest_force_left_eV_per_angstrom": 0.468, "dopants": {"Mo": {"effective_coordination_number": 4.32, "oxygen_bond_angstrom": 1.815, "share_of_its_oxygens_on_Si": 0.1, "share_of_its_oxygens_on_Hf": 0.6}, "Th": {"effective_coordination_number": 5.75, "oxygen_bond_angstrom": 2.356, "share_of_its_oxygens_on_Si": 0.25, "share_of_its_oxygens_on_Hf": 0.54}}, "Si_O_Si_bridges": 44, "oxygens_on_one_Si": 8, "O_O_bonds": 0}, "structure_from_the_learned_potentials": {"cell_angstrom": [10.5, 10.5, 30.0], "elements": "Si O Si O O Si Si O Si O O O O Si O Si O O O O Si O Si O O Si Si Si O O O O Si O O Si O O O Si O O O Si O Si O O O O O O O Si Si O O O O O O O Si Si Si O Si O O Si O O Hf Hf Hf Hf Hf O O O Hf Hf O Hf Hf O O O O O O Hf O O O O O O Hf Hf O Hf O O O O O O Hf O O O Hf O Hf O Hf Hf O O O O O Hf O Hf O O O O O Hf Hf O Hf Hf O O O O O O O O Th O Mo O O O O O Mo O O O Th O Th Th O Th O O O O O O Th O", "tags": "11110010100100000000010111100001010100101010001010110011000111111111001122212222211122112112121211111212111212122212112122121212122112212111212211111111111111111111111111", "positions_angstrom": [[7.89, 5.161, 8.959], [9.668, 6.471, 14.581], [2.494, 1.815, 10.769], [1.455, 2.943, 11.448], [0.617, 8.298, 5.843], [5.634, 7.336, 8.523], [4.452, 5.05, 12.995], [6.863, 6.361, 8.973], [0.414, 8.73, 12.302], [8.092, 10.269, 7.919], [0.619, 5.64, 5.978], [4.974, 7.752, 9.872], [3.835, 1.949, 5.352], [0.667, 4.243, 6.808], [4.625, 6.351, 7.697], [8.202, 0.136, 6.324], [4.425, 3.103, 7.594], [7.179, 9.641, 5.512], [0.771, 4.534, 8.407], [8.822, 2.155, 8.553], [4.677, 1.736, 8.432], [5.633, 5.355, 11.897], [8.435, 2.931, 7.186], [3.16, 1.277, 12.145], [4.71, 5.949, 14.318], [2.189, 6.652, 11.716], [4.414, 1.861, 13.042], [1.352, 7.004, 6.438], [7.817, 1.752, 6.201], [5.42, 7.312, 5.351], [9.778, 3.491, 6.486], [0.516, 9.056, 10.669], [3.579, 0.453, 5.995], [6.984, 1.89, 15.016], [2.006, 3.444, 6.376], [4.045, 8.831, 10.582], [9.753, 10.49, 5.844], [1.272, 7.04, 8.072], [2.915, 9.384, 9.543], [5.799, 8.831, 5.917], [3.21, 7.929, 11.628], [2.869, 7.014, 5.89], [7.436, 7.695, 14.312], [7.788, 0.97, 8.967], [6.238, 1.427, 8.756], [0.658, 9.84, 6.34], [7.673, 4.395, 10.369], [2.009, 0.063, 5.786], [9.363, 5.933, 9.015], [0.725, 9.852, 7.949], [7.647, 0.462, 10.515], [7.095, 10.14, 12.969], [3.978, 0.544, 7.573], [3.627, 3.347, 6.198], [8.698, 7.145, 13.442], [1.406, 0.899, 9.994], [5.976, 8.555, 7.51], [4.214, 4.76, 5.599], [7.401, 4.099, 7.709], [9.369, 8.507, 12.807], [1.191, 9.762, 13.258], [3.752, 2.05, 9.766], [7.206, 4.94, 11.829], [0.513, 5.972, 9.062], [6.443, 0.267, 11.654], [3.012, 5.426, 12.327], [1.353, 9.862, 9.489], [5.128, 9.902, 11.112], [4.566, 9.791, 5.434], [4.319, 6.324, 6.094], [7.398, 3.763, 12.883], [1.346, 6.124, 10.423], [6.921, 4.389, 23.117], [9.508, 2.636, 24.216], [4.258, 9.638, 24.209], [0.436, 6.045, 20.508], [9.511, 9.635, 24.213], [8.362, 0.889, 24.641], [5.512, 6.136, 22.633], [2.79, 6.138, 22.828], [1.674, 4.389, 23.12], [5.493, 6.077, 20.521], [4.512, 3.365, 16.817], [7.989, 3.553, 14.696], [9.508, 6.134, 24.215], [5.552, 4.391, 24.592], [7.154, 4.982, 15.716], [1.491, 4.375, 21.037], [0.302, 7.891, 24.582], [1.12, 7.93, 21.005], [9.048, 9.433, 19.399], [1.675, 7.889, 23.112], [9.991, 3.869, 13.636], [8.36, 4.389, 24.644], [1.288, 9.606, 18.838], [0.301, 4.384, 24.59], [1.906, 8.151, 16.645], [6.502, 9.548, 18.985], [2.802, 7.99, 18.505], [2.456, 0.86, 18.736], [1.519, 2.826, 18.894], [6.924, 7.884, 23.114], [10.086, 9.22, 15.704], [2.788, 2.641, 22.832], [6.413, 0.85, 20.855], [4.321, 3.464, 13.32], [4.343, 4.501, 20.068], [0.263, 2.631, 22.634], [5.501, 2.752, 20.448], [8.042, 6.134, 22.822], [1.528, 0.912, 20.853], [5.509, 2.647, 22.632], [6.925, 0.888, 23.114], [2.787, 9.639, 22.82], [0.2, 9.785, 20.505], [5.551, 0.89, 24.581], [7.915, 0.772, 19.17], [5.261, 9.411, 20.503], [8.362, 7.881, 24.641], [9.442, 2.526, 18.718], [8.037, 2.64, 22.827], [3.111, 7.892, 24.639], [9.517, 4.352, 20.588], [4.258, 2.64, 24.218], [9.297, 6.654, 19.509], [1.672, 0.888, 23.114], [9.454, 1.015, 20.666], [3.111, 0.887, 24.64], [0.85, 1.262, 17.116], [0.26, 9.64, 22.628], [5.552, 7.889, 24.585], [7.8, 7.898, 19.014], [8.222, 4.462, 19.1], [3.111, 4.392, 24.649], [4.26, 6.139, 24.218], [0.212, 2.675, 20.511], [5.51, 9.634, 22.625], [1.388, 1.923, 14.371], [7.649, 0.641, 17.25], [6.752, 4.408, 21.016], [0.267, 6.134, 22.635], [3.257, 0.351, 16.962], [0.302, 0.884, 24.588], [8.034, 9.636, 22.832], [5.329, 1.297, 16.462], [9.768, 1.327, 12.73], [0.44, 2.532, 13.006], [4.301, 1.066, 14.454], [8.193, 6.173, 12.259], [9.535, 4.749, 17.592], [6.941, 2.759, 19.041], [1.619, 6.361, 18.836], [0.075, 2.947, 17.172], [9.488, 2.604, 15.848], [8.121, 7.679, 17.074], [6.715, 7.844, 20.955], [7.881, 9.975, 14.994], [1.306, 4.106, 16.59], [1.655, 10.212, 15.359], [10.287, 7.089, 16.541], [5.957, 9.318, 15.865], [3.21, 4.442, 18.065], [3.692, 9.812, 19.384], [1.02, 7.246, 12.648], [4.192, 7.578, 20.239], [4.1, 6.653, 17.611], [6.751, 6.011, 18.9], [4.125, 1.967, 19.231], [5.942, 6.866, 15.882], [5.734, 1.657, 12.113]]}, "structure_after_r2SCAN": {"cell_angstrom": [10.5, 10.5, 30.0], "elements": "Si O Si O O Si Si O Si O O O O Si O Si O O O O Si O Si O O Si Si Si O O O O Si O O Si O O O Si O O O Si O Si O O O O O O O Si Si O O O O O O O Si Si Si O Si O O Si O O Hf Hf Hf Hf Hf O O O Hf Hf O Hf Hf O O O O O O Hf O O O O O O Hf Hf O Hf O O O O O O Hf O O O Hf O Hf O Hf Hf O O O O O Hf O Hf O O O O O Hf Hf O Hf Hf O O O O O O O O Th O Mo O O O O O Mo O O O Th O Th Th O Th O O O O O O Th O", "tags": "11110010100100000000010111100001010100101010001010110011000111111111001122212222211122112112121211111212111212122212112122121212122112212111212211111111111111111111111111", "positions_angstrom": [[7.872, 5.142, 8.976], [9.477, 6.548, 14.364], [2.463, 1.846, 10.68], [1.439, 3.032, 11.234], [0.617, 8.298, 5.843], [5.634, 7.336, 8.523], [4.419, 5.077, 13.003], [6.863, 6.361, 8.973], [0.386, 8.803, 12.162], [8.092, 10.269, 7.919], [0.619, 5.64, 5.978], [4.991, 7.778, 9.872], [3.835, 1.949, 5.352], [0.667, 4.243, 6.808], [4.625, 6.351, 7.697], [8.202, 0.136, 6.324], [4.425, 3.103, 7.594], [7.179, 9.641, 5.512], [0.771, 4.534, 8.407], [8.822, 2.155, 8.553], [4.677, 1.736, 8.432], [5.484, 5.472, 11.811], [8.435, 2.931, 7.186], [3.119, 1.315, 12.057], [4.798, 5.816, 14.398], [2.165, 6.698, 11.734], [4.368, 1.901, 12.94], [1.352, 7.004, 6.438], [7.817, 1.752, 6.201], [5.42, 7.312, 5.351], [9.778, 3.491, 6.486], [0.473, 8.998, 10.528], [3.579, 0.453, 5.995], [7.071, 2.037, 14.875], [2.006, 3.444, 6.376], [4.049, 8.846, 10.572], [9.753, 10.49, 5.844], [1.272, 7.04, 8.072], [2.922, 9.38, 9.527], [5.799, 8.831, 5.917], [3.214, 7.953, 11.632], [2.869, 7.014, 5.89], [7.29, 7.799, 13.948], [7.788, 0.97, 8.967], [6.238, 1.427, 8.756], [0.658, 9.84, 6.34], [7.557, 4.366, 10.375], [2.009, 0.063, 5.786], [9.358, 5.887, 9.063], [0.725, 9.852, 7.949], [7.645, 0.47, 10.5], [7.1, 10.263, 12.911], [3.978, 0.544, 7.573], [3.627, 3.347, 6.198], [8.605, 7.241, 13.183], [1.389, 0.884, 9.959], [5.976, 8.555, 7.51], [4.214, 4.76, 5.599], [7.401, 4.099, 7.709], [9.335, 8.626, 12.653], [1.204, 9.917, 12.957], [3.747, 2.066, 9.734], [7.074, 5.1, 11.744], [0.514, 5.969, 9.072], [6.419, 0.325, 11.604], [2.937, 5.519, 12.482], [1.364, 9.853, 9.448], [5.105, 9.941, 11.105], [4.566, 9.791, 5.434], [4.319, 6.324, 6.094], [7.222, 4.174, 13.033], [1.353, 6.134, 10.438], [7.062, 4.755, 22.601], [9.649, 3.002, 23.699], [4.399, 10.004, 23.692], [0.584, 6.433, 19.91], [9.652, 10.001, 23.697], [8.502, 1.255, 24.125], [5.653, 6.503, 22.116], [2.931, 6.504, 22.312], [1.815, 4.755, 22.603], [5.678, 6.377, 19.982], [4.345, 3.169, 16.557], [8.056, 3.699, 14.678], [9.648, 6.5, 23.698], [5.693, 4.758, 24.076], [7.408, 4.935, 16.146], [1.597, 4.764, 20.532], [0.443, 8.257, 24.065], [1.272, 8.283, 20.505], [9.076, 9.787, 19.215], [1.816, 8.255, 22.595], [9.871, 3.988, 13.324], [8.501, 4.755, 24.127], [1.322, 9.914, 18.301], [0.442, 4.75, 24.073], [2.099, 8.31, 16.12], [6.505, 9.93, 18.456], [2.994, 8.454, 18.01], [2.624, 1.182, 18.385], [1.71, 3.262, 18.383], [7.064, 8.25, 22.597], [10.341, 9.431, 15.366], [2.928, 3.007, 22.315], [6.686, 1.212, 20.421], [4.258, 3.485, 13.228], [4.58, 4.791, 19.355], [0.404, 2.997, 22.117], [5.686, 3.07, 19.952], [8.183, 6.501, 22.305], [1.667, 1.307, 20.316], [5.65, 3.013, 22.116], [7.066, 1.255, 22.597], [2.928, 10.005, 22.304], [0.365, 10.137, 20.02], [5.692, 1.256, 24.064], [8.17, 1.16, 18.78], [5.372, 9.76, 20.037], [8.502, 8.248, 24.125], [9.632, 2.801, 18.178], [8.178, 3.006, 22.31], [3.252, 8.258, 24.122], [9.629, 4.818, 19.81], [4.399, 3.006, 23.702], [9.644, 7.21, 18.682], [1.813, 1.254, 22.598], [9.662, 1.431, 20.212], [3.252, 1.253, 24.123], [1.308, 1.566, 16.662], [0.401, 10.006, 22.112], [5.693, 8.255, 24.068], [7.947, 8.318, 18.527], [8.305, 4.716, 18.228], [3.252, 4.758, 24.132], [4.401, 6.505, 23.701], [0.327, 3.137, 19.965], [5.651, 10.0, 22.109], [1.371, 2.09, 14.035], [8.056, 0.719, 16.895], [6.89, 4.738, 20.514], [0.408, 6.5, 22.118], [3.522, 0.006, 16.873], [0.442, 1.25, 24.071], [8.175, 10.002, 22.315], [5.496, 1.186, 16.309], [9.694, 1.384, 12.519], [0.333, 2.641, 12.728], [4.205, 1.054, 14.328], [8.107, 6.355, 11.931], [9.958, 4.984, 17.069], [7.081, 3.025, 18.475], [1.849, 6.706, 18.31], [0.403, 3.2, 16.665], [9.685, 2.673, 15.509], [8.241, 8.122, 16.566], [6.874, 8.193, 20.444], [8.16, 10.119, 14.781], [1.558, 4.336, 15.912], [1.953, 10.408, 14.983], [10.492, 7.33, 16.213], [6.093, 9.55, 15.624], [3.376, 4.846, 17.35], [3.56, 10.088, 19.365], [0.985, 7.343, 12.626], [4.428, 7.887, 19.627], [4.322, 7.026, 17.133], [6.983, 6.412, 18.396], [4.379, 1.996, 18.96], [6.148, 7.104, 15.681], [5.708, 1.728, 12.034]]}, "run_times": ["melt and quench of 2 cells with the learned potential PET-MAD, 64 runs (170 atoms): 2,316 to 6,025 s each on 4 vCPUs (AMD EPYC, Intel Xeon).", "r²SCAN relaxation, 127 runs (170 atoms): 137 to 1,621 s each on 16 vCPUs (AMD EPYC, Intel Xeon).", "HSE06 single point, 4 runs (170 atoms): 528 to 2,302 s each on 16 vCPUs (AMD EPYC, Intel Xeon)."]}